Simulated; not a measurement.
{"formula": "CaNiPt3B", "space_group": "Cmmm", "property": "orbital make-up of the electronic states", "method": {"name": "r²SCAN, with Löwdin's projections of the states", "program": "our DFT code", "known_error": "In our tests on 61 crystals, our DFT code and VASP agreed within 0.05 eV on a centre and 1 point on a share nine times in ten, but another choice of orbitals often changes a share by 10 to 60% of itself, and typically moves a centre by 0.1 eV, or by 0.3 for an early metal's d and 0.7 for a metal's p."}, "notes": ["Our DFT code projects the states on free atoms' orbitals, made orthogonal by Löwdin's method, and our own script averages over energy, so counts and shares are approximate.", "A shell's centre is the mean energy of the middle 80% of its filled states, over all its element's atoms, and its marks are the means around their 10% and 90% points. Its count includes its share of the bonds, so a formally empty shell has one too.", "Energies are from the Fermi level, and states are counted down to −12 eV, or −17 for B 2p. A shell may have gaps between its marks, so its centre is a mean and needn't be a level. Weight in a distant band can pull a mark far out, and the centre too.", "Densities of states are of both spins, and are converged to about 5%, except beside narrow peaks and in dips. Those at the Fermi level are averaged over about 0.1 eV, so beside a steep edge they take in its tail.", "The rest of the states lies in shells that aren't named, such as most elements' outer s, or in no orbital, as between the atoms. Most metals' empty p shells aren't projected on, so their neighbours' counts and shares take in part of that weight.", "The empty d shell of Ca is projected on for the shares, and not for the counts.", "The d shell of Ca is wide enough to take in part of the neighbours' states, so its weight at the Fermi level can be too high.", "These states are calculated without spin–orbit coupling, which would split Pt 5d.", "The remaining notes are on the crystal's structure and ground state.", "r²SCAN can give a metal moments that are too large, or that the real one lacks, and can choose the wrong order."], "values": {"filled_shells": {"Ni 3d": {"electrons_per_atom": 8.8, "centre_eV": -1.47, "lower_mark_eV": -3.6, "upper_mark_eV": -0.4}, "Pt 5d": {"electrons_per_atom": 9.0, "centre_eV": -3.88, "lower_mark_eV": -6.4, "upper_mark_eV": -1.6}, "B 2p": {"electrons_per_atom": 2.6, "centre_eV": -5.37, "lower_mark_eV": -7.9, "upper_mark_eV": -1.1}}, "states_at_the_fermi_level_per_eV_per_atom": 0.47, "mean_states_per_eV_per_atom_in_ranges_from_the_fermi_level": {"−1.5 to 0 eV": 0.97, "−0.3 to 0 eV": 0.58, "0 to 0.3 eV": 0.42, "0 to 1.5 eV": 0.36}, "shares_at_the_fermi_level_percent": {"Ni 3d": 41, "Pt 5d": 31, "B 2p": 8, "Ca 3d": 5, "the rest": 15}, "states_at_the_fermi_level_per_eV_per_atom_of_its_element": {"Ca 3d": 0.14, "Ni 3d": 1.14, "Pt 5d": 0.29, "B 2p": 0.23}}, "structure": {"cell": {"a": 5.465, "b": 9.437, "c": 7.155}, "sites": [["Ca", "2a", 0, 0, 0], ["Ca", "2d", 0, 0, 0.5], ["Ni", "4i", 0, 0.3454, 0], ["Pt", "4l", 0, 0.5, 0.2961], ["Pt", "8m", 0.25, 0.25, 0.2851], ["B", "4j", 0, 0.3291, 0.5]], "relaxed_in": "r²SCAN", "starting_structure": "a calculated one from the Open Quantum Materials Database"}, "ground_state": {"method": "r²SCAN", "program": "our DFT code", "energy_above_hull_meV_per_atom": 64, "magnetic_order": "antiferromagnetic"}, "notes_on_the_results": {"notes": ["Within 1.5 eV of the Fermi level the density of states, per eV and atom and averaged over about 0.1 eV, is highest (1.26) at −1.10 eV. Within 1.5 eV of the Fermi level it is lowest (0.31) at +1.45 eV.", "The remaining notes are on the crystal's structure and ground state.", "The crystal's relaxation began in space group P6/mmm with 12 atoms in the primitive cell, and didn't keep that symmetry."]}, "run_times": {"this_property": ["Our DFT code, r²SCAN single point with density of states, 2 runs (24 atoms, 140 k-points, 756-point k-mesh for the density of states, spin-polarised): 1.7 to 2.7 min each on 16 vCPUs.", "Of these, the runs added for the analysis of the shells (methods run: r²SCAN) used 43 vCPU-minutes.", "Of these, the runs added for the analysis of the Fermi level (methods run: r²SCAN) used 27 vCPU-minutes.", "A calculation may also rest on runs that weren't added for it."]}}